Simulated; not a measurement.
{"series": "recombinative desorption, as the cover of the other sites changes (reaction: I* + H* → HI(g); crystal: Si; face: (001)-2×1; at neighbouring atoms of two dimers in one row (Ge–I and Ge–H))", "what_changes": "the cover of the other sites", "about": "These values are gathered from the members' own records, and the series may have further members that aren't given here. A pair of members is compared in the methods that have both. The methods disagree on it if two put it in opposite orders, each by more than any stated margin, and it's otherwise too close to tell if one is within that margin. Signs are counted likewise. A percentage is null where the mean size is within the margin. Agreement between methods doesn't show that they're right.", "quantities": [{"quantity": "the reaction energy, in eV", "methods_and_checks": ["Plane-wave PAW DFT on slabs in the DFT code, with no zero-point terms. A learned potential proposed the structures, r²SCAN+rVV10 converged them, and any other method is a single point on those. This sort of step missed our check against measurements. Against 6 measured barriers to the desorption of H₂ from Si, Ge and diamond, and of HCl and HBr from Ge, with zero-point terms added and the lowest of our mechanisms for each, r²SCAN+rVV10 was off by 0.33 eV on average (15% of their mean size), and too high in 4. On the same structures the error was 0.34 eV (15%) in HSE06-D3(BJ), 0.43 eV (19%) in rev-vdW-DF2, 0.49 eV (21%) in RPBE. Of 8 differences over 0.3 eV between those cases, r²SCAN+rVV10 had the right sign in 8, and was off by 0.63 eV (39%) on average. Most of the references rest on desorption peaks with an assumed prefactor, and are uncertain by about 15%. The largest misses, on diamond, are each for one mechanism. RPBE has no dispersion term, so can put a state that dispersion binds, as it does a large adsorbed molecule, far too high. The methods' agreement is therefore also counted without it."], "members": [{"member": "H", "r²SCAN+rVV10": 2.71, "HSE06-D3(BJ)": 2.85, "rev-vdW-DF2": 2.55, "RPBE": 2.14}, {"member": "none", "note": "Its own record lists a doubt.", "r²SCAN+rVV10": 2.18, "HSE06-D3(BJ)": 2.19, "rev-vdW-DF2": 1.67, "RPBE": 1.28}], "agreement": {"margin": 0.03, "all methods but RPBE": {"on_each_member's_sign": {"agree": 2, "disagree": 0}, "on_each_pair's_order": {"agree": 1, "disagree": 0}}, "all methods": {"on_each_member's_sign": {"agree": 2, "disagree": 0}, "on_each_pair's_order": {"agree": 1, "disagree": 0}}, "HSE06-D3(BJ) against r²SCAN+rVV10": {"on_each_member's_sign": {"agree": 2, "disagree": 0}, "on_each_pair's_order": {"agree": 1, "disagree": 0}, "mean_difference": 0.075, "mean_absolute_difference_as_percent_of_the_mean_size": 3.1, "mean_absolute_difference_in_changes_between_members_as_percent_of_their_mean_size": 24.5}, "rev-vdW-DF2 against r²SCAN+rVV10": {"on_each_member's_sign": {"agree": 2, "disagree": 0}, "on_each_pair's_order": {"agree": 1, "disagree": 0}, "mean_difference": -0.335, "mean_absolute_difference_as_percent_of_the_mean_size": 13.7, "mean_absolute_difference_in_changes_between_members_as_percent_of_their_mean_size": 66.0}, "RPBE against r²SCAN+rVV10": {"on_each_member's_sign": {"agree": 2, "disagree": 0}, "on_each_pair's_order": {"agree": 1, "disagree": 0}, "mean_difference": -0.735, "mean_absolute_difference_as_percent_of_the_mean_size": 30.1, "mean_absolute_difference_in_changes_between_members_as_percent_of_their_mean_size": 62.3}}}]}